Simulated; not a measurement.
{"formula": "CaLa2Bi2", "space_group": "P4/mbm", "property": "orbital make-up of the electronic states", "method": {"name": "r²SCAN+rVV10, with Löwdin's projections of the states", "program": "our DFT code", "known_error": "In our tests on 61 crystals, our DFT code and VASP agreed within 0.05 eV on a centre and 1 point on a share nine times in ten, but another choice of orbitals often changes a share by 10 to 60% of itself, and typically moves a centre by 0.1 eV, or by 0.3 for an early metal's d and 0.7 for a metal's p."}, "notes": ["Our DFT code projects the states on free atoms' orbitals, made orthogonal by Löwdin's method, and our own script averages over energy, so counts and shares are approximate.", "A shell's centre is the mean energy of the middle 80% of its filled states, over all its element's atoms, and its marks are the means around their 10% and 90% points. Its count includes its share of the bonds, so a formally empty shell has one too.", "Energies are from the Fermi level, and states are counted down to −12 eV, or −17 for La 5d, Bi 6s and Bi 6p. A shell may have gaps between its marks, so its centre is a mean and needn't be a level. Weight in a distant band can pull a mark far out, and the centre too.", "Densities of states are of both spins, and are converged to about 5%, except beside narrow peaks and in dips. Those at the Fermi level are averaged over about 0.1 eV, so beside a steep edge they take in its tail.", "The rest of the states lies in shells that aren't named, such as most elements' outer s, or in no orbital, as between the atoms. Most metals' empty p shells aren't projected on, so their neighbours' counts and shares take in part of that weight.", "The empty d shell of Ca is projected on for the shares, and not for the counts.", "The d shells of Ca and La are wide enough to take in part of the neighbours' states, so their weight in the filled states and at the Fermi level can be too high.", "The f shell of La is empty in the free atom, so its count is mixed in from other states, and its weight in the filled states and at the Fermi level depends much on the projection.", "These states are calculated without spin–orbit coupling, which would split Bi 6p."], "values": {"filled_shells": {"La 5d": {"electrons_per_atom": 2.2, "centre_eV": -1.92, "lower_mark_eV": null, "upper_mark_eV": -0.3}, "La 4f": {"electrons_per_atom": 0.2, "centre_eV": -1.53, "lower_mark_eV": -3.8, "upper_mark_eV": -0.3}, "Bi 6s": {"electrons_per_atom": 1.6, "centre_eV": -10.83, "lower_mark_eV": -11.2, "upper_mark_eV": -10.4}, "Bi 6p": {"electrons_per_atom": 3.9, "centre_eV": -2.4, "lower_mark_eV": -3.6, "upper_mark_eV": -1.2}}, "states_at_the_fermi_level_per_eV_per_atom": 0.29, "mean_states_per_eV_per_atom_in_ranges_from_the_fermi_level": {"−1.5 to 0 eV": 0.56, "−0.3 to 0 eV": 0.47, "0 to 0.3 eV": 0.36, "0 to 1.5 eV": 1.19}, "shares_at_the_fermi_level_percent": {"La 5d": 58, "Ca 3d": 13, "Bi 6p": 6, "La 4f": 6, "the rest": 16}, "states_at_the_fermi_level_per_eV_per_atom_of_its_element": {"Ca 3d": 0.19, "La 5d": 0.42, "La 4f": 0.044, "Bi 6s": 0.003, "Bi 6p": 0.045}}, "structure": {"cell": {"a": 8.683, "c": 4.479}, "sites": [["Ca", "2a", 0, 0, 0], ["La", "4h", 0.1527, 0.6527, 0.5], ["Bi", "4g", 0.3474, 0.8474, 0]], "relaxed_in": "r²SCAN+rVV10", "starting_structure": "a calculated one from the Open Quantum Materials Database"}, "ground_state": {"method": "r²SCAN+rVV10", "program": "our DFT code", "energy_above_hull_meV_per_atom": 5, "magnetic_order": "none"}, "notes_on_the_results": {"notes": ["Part of La 5d lies far down, among the s bands, which pull its lower mark down to −6.4 eV, so that isn't given as a value.", "Within 1.5 eV of the Fermi level the density of states, per eV and atom and averaged over about 0.1 eV, is highest (4.09) at the upper end of that range. Within 1.5 eV of the Fermi level it is lowest (0.098) at −0.85 eV."]}, "run_times": {"this_property": ["Our DFT code, r²SCAN+rVV10 single point with density of states, 2 runs (10 atoms, 128 k-points, 960-point k-mesh for the density of states): 28 to 30 s each on 16 vCPUs (AMD EPYC).", "Of these, the runs added for the analysis of the shells (methods run: r²SCAN+rVV10) used 8.0 vCPU-minutes.", "Of these, the runs added for the analysis of the Fermi level (methods run: r²SCAN+rVV10) used 7.5 vCPU-minutes.", "A calculation may also rest on runs that weren't added for it."]}}